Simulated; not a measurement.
{"formula": "CuFe2O4", "space_group": "P4_122", "property": "orbital make-up of the electronic states", "method": {"name": "r²SCAN+U (U = 3 eV on Cu and 2.5 eV on Fe), with Löwdin's projections of the states", "program": "our DFT code", "known_error": "In our tests on eleven compounds of Cr to Ni, VASP's U, which acts on other orbitals than our DFT code's, gave the d states 1 to 9 points more of the valence edge, in one made the lowest empty state another band's, and moved the d states' centre up by up to 0.4 eV and the anion's p down by up to 0.6 in the five where those were compared, while another choice of orbitals often changes a share by 10 to 60% of itself."}, "notes": ["Our DFT code projects the states on free atoms' orbitals, made orthogonal by Löwdin's method, and our own script averages over energy, so counts and shares are approximate.", "A shell's centre is the mean energy of the middle 80% of its filled states, over all its element's atoms, and its marks are the means around their 10% and 90% points. Its count includes its share of the bonds, so a formally empty shell has one too.", "What a shell has below the lowest energy that is counted, as in the 2s bands of N, O and F, is left out, so its count can be short.", "Energies are from the valence-band top, and states are counted down to −12 eV. A shell may have gaps between its marks, so its centre is a mean and needn't be a level. Weight in a distant band can pull a mark far out, and the centre too.", "The U lowers the filled states of the shell that it acts on and raises the empty ones, so these figures depend on its size.", "The shares of the highest filled and the lowest empty state are means over any states that are degenerate with them. Those within 0.3 eV can differ, since a flatter band nearby can outweigh that state.", "The rest of the states lies in shells that aren't named, such as most elements' outer s, or in no orbital, as between the atoms. Most metals' empty p shells aren't projected on, so their neighbours' counts and shares take in part of that weight.", "The remaining notes are on the crystal's structure and ground state.", "In our tests on ten oxides and oxychlorides of divalent Cu, the gap in r²SCAN with a U missed measured ones by 0.4 eV on average, and was from 1.0 too narrow to 0.4 too wide.", "r²SCAN+U can choose the wrong magnetic order, or give one to a crystal that really has none.", "Where Cu is beyond divalent, the gap and the moments can be false: r²SCAN with a U gave both to LaCuO₃, whose films are paramagnetic metals (Wang et al., arXiv:2504.07369, 2025)."], "caution": "The crystal's structure or ground state is in some doubt; see the notes after the results.", "values": {"filled_shells": {"Cu 3d": {"electrons_per_atom": 9.2, "centre_eV": -3.56, "lower_mark_eV": -5.8, "upper_mark_eV": -1.4}, "Fe 3d": {"electrons_per_atom": 5.7, "centre_eV": -5.82, "lower_mark_eV": -7.3, "upper_mark_eV": -2.0}, "O 2p": {"electrons_per_atom": 5.2, "centre_eV": -3.39, "lower_mark_eV": -6.5, "upper_mark_eV": -1.0}}, "shares_within_0.3_eV_of_the_valence_band_top_percent": {"O 2p": 62, "Cu 3d": 27, "Fe 3d": 9, "the rest": 2}, "shares_within_0.3_eV_of_the_conduction_band_bottom_percent": {"Cu 3d": 64, "O 2p": 20, "Fe 3d": 9, "the rest": 7}, "shares_of_the_highest_filled_state_percent": {"O 2p": 79, "Fe 3d": 11, "Cu 3d": 9, "the rest": 1}, "shares_of_the_lowest_empty_state_percent": {"Cu 3d": 67, "O 2p": 13, "Fe 3d": 7, "the rest": 12}, "other_spins_edge_below_the_valence_band_top_eV": 0.02, "other_spins_edge_above_the_conduction_band_bottom_eV": 0.95, "top_and_bottom_have_opposite_spins": true}, "structure": {"cell": {"a": 5.813, "c": 8.764}, "sites": [["Cu", "4a", 0, 0.247, 0], ["Fe", "4b", 0.5, 0.2427, 0], ["Fe", "4c", 0.2514, 0.2514, 0.375], ["O", "8d", 0.0179, 0.2524, 0.7397], ["O", "8d", 0.2531, 0.4871, 0.9904]], "relaxed_in": "r²SCAN+U (U = 3 eV on Cu and 2.5 eV on Fe)", "starting_structure": "a calculated one from the Open Quantum Materials Database"}, "ground_state": {"method": "r²SCAN+U", "program": "our DFT code", "energy_above_hull_meV_per_atom": 32, "magnetic_order": "ferrimagnetic"}, "notes_on_the_results": {"notes": ["The remaining notes are on the crystal's structure and ground state.", "The electrons with a U may settle in several states, and this is the lowest that a search found in this cell."]}, "run_times": {"this_property": ["Our DFT code, r²SCAN+U single point with density of states (28 atoms, 75 k-points, 700-point k-mesh for the density of states, spin-polarised): 2.2 min on 16 vCPUs (AMD EPYC)."]}}